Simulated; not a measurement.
{"formula": "Mn2CoAl2B2", "space_group": "Cmmm", "property": "surface energy and work function", "of": {"face": "(0 0 1)", "terminations": ["Al2B2, with Mn2Co at 1.43 Å beneath it as cut", "Mn2Co, with Al2B2 at 1.44 Å beneath it as cut"]}, "method": {"name": "r²SCAN on a slab", "program": "dft", "known_error": "In our r²SCAN tests on four faces of Fe and Ni, work functions were 0.25 to 1.0 eV too low, and Fe's mean surface energy matched measurement; other magnets' are untested."}, "notes": ["The slab was started in the crystal's magnetic order, and no other was tried at the face.", "The surface stress is rough: in our test on one face of a metal, it went from 0.8 to 1.9 N/m with the mesh and the thickness.", "The moments are sizes, for each element's outermost atoms, however deep those lie. Each is within a sphere whose radius is about 0.4 of its atom's shortest bond, so a change in that bond at the face changes the value by that alone.", "The cut breaks 24.3 Mn–B (2.16 to 2.19 Å), 16.2 Co–Al (2.47 Å), 16.2 Mn–Al (2.64 Å), 8.1 Al–Al (2.87 Å), 8.1 Mn–Mn (2.87 Å) and 4.0 Co–Co (2.87 Å) bonds per nm², for the two new faces together.", "The slab's two sides differ, so its energy and stress are their means, and any pair of numbers is in the order of the terminations.", "The slab is bare and stoichiometric. A learned potential (PET-OMat) chose its cut and starting positions, from which r²SCAN relaxed it, with its middle held. A reconstruction may have been missed, and no other thickness was tried.", "The remaining notes are on the crystal's structure and ground state.", "r²SCAN puts the magnetic metals Cr, Fe and Co too low in energy beside many of their compounds, so one that has been made can seem unstable, most of all where that element is among its competing phases.", "r²SCAN can give a metal moments that are too large, or that the real one lacks, and can choose the wrong order."], "structure": {"cell": {"a": 2.949, "b": 16.752, "c": 2.871}, "sites": [["Mn", "4i", 0, 0.1806, 0], ["Co", "2a", 0, 0, 0], ["Al", "4j", 0, 0.4182, 0.5], ["B", "4j", 0, 0.2793, 0.5]], "relaxed_in": "r²SCAN", "starting_structure": "a calculated one, made by putting other elements into a structure from the Materials Project or the Crystallography Open Database and relaxing it with the learned potential PET-OMat", "slab": {"atoms": 28, "thickness_A": 11.5, "surface_cell": {"a": 2.95, "b": 8.5, "gamma": 80.0}}}, "values": {"mean_surface_energy_J_per_m2": 2.63, "work_function_eV": [4.59, 4.0], "mean_tensile_surface_stress_averaged_over_directions_N_per_m": 1.8, "outer_atoms_move_out_from_slab_middle_A": [{"Al": -0.03, "B": 0.13}, {"Mn": 0.1, "Co": 0.03}], "moment_within_spheres_of_topmost_atoms_μB": [{"Mn": 2.6, "Co": 1.08}, {"Mn": 3.54, "Co": 1.78}], "their_moment_within_spheres_in_the_crystal_μB": [{"Mn": 2.33, "Co": 0.76}, {"Mn": 2.33, "Co": 0.76}]}, "ground_state": {"method": "r²SCAN", "program": "dft", "energy_above_hull_meV_per_atom": 19, "magnetic_order": "antiferromagnetic"}, "notes_on_the_results": {"notes": ["Another cut of this face gives 2.54 J/m²."]}, "run_times": {"this_property": ["The learned potential PET-OMat, first guess at the structure, which DFT may not use (14 atoms): 6 s on 4 vCPUs (AMD EPYC).", "The learned potential PET-OMat, screening and relaxations of candidate slabs, 5 runs: from 28 s (at most 96 atoms, 1 face) to 3.8 min (at most 96 atoms, 12 faces) on 16 vCPUs, summing to 7.4 min.", "r²SCAN relaxation in a fixed cell, 4 runs (spin-polarised, cell with vacuum): from 43 s (28 atoms, 91 k-points, 5 steps) to 3.9 min (56 atoms, 39 k-points, 6 steps) on 16 vCPUs (Intel Xeon), summing to 8.8 min.", "r²SCAN single point, 8 runs (spin-polarised): from 22 s (14 atoms, 1,520 k-points) to 4.7 min (56 atoms, 76 k-points, cell with vacuum) on 16 vCPUs, summing to 19 min.", "Together these used 9.3 vCPU-hours.", "These runs were for 4 cuts of its faces together."]}}